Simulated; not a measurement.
{"formula": "Ba3Rh4In4", "space_group": "I-43m", "property": "electric field gradients and quadrupole couplings", "method": {"name": "r²SCAN", "program": "dft", "known_error": "In our tests on 74 crystals, 83 quadrupole couplings of various elements lay typically 10% from the measured ones, and within 25% four times in five, though small ones can be far off."}, "notes": ["The gradients are for atoms at rest. Vzz is the tensor's principal value of largest size. A coupling is the size of eQVzz/h, for the isotope's tabulated quadrupole moment Q (Stone, IAEA, INDC(NDS)-0833, 2021).", "Spin–orbit coupling is left out, which can move the gradients at and beside In. In our tests it moved some heavy elements' by next to nothing, and Bi's in Bi₂Se₃ by over half."], "caution": "Some of these results are doubtful; see the notes after them.", "structure": {"cell": {"a": 8.284}, "sites": [["Ba", "6b", 0, 0.5, 0.5], ["Rh", "8c", 0.1176, 0.1176, 0.1176], ["In", "8c", 0.3028, 0.3028, 0.3028]], "relaxed_in": "r²SCAN", "starting_structure": "a calculated one from the Open Quantum Materials Database"}, "values": {"sites": {"Ba": {"Vzz_1e21_V_per_m2": -16.8, "asymmetry": 0.0, "isotope": "137Ba", "quadrupole_coupling_size_MHz": 96.0, "highest_NQR_line_MHz": 48.0}, "Rh": {"Vzz_1e21_V_per_m2": -3.09, "asymmetry": 0.0}, "In": {"Vzz_1e21_V_per_m2": -17.9, "asymmetry": 0.0, "Vzz_axis": "along ⟨111⟩ (towards a neighbouring Rh)", "isotope": "115In", "quadrupole_coupling_size_MHz": 334, "highest_NQR_line_MHz": 55.7}}}, "ground_state": {"method": "r²SCAN", "program": "dft", "energy_above_hull_meV_per_atom": 0, "magnetic_order": "none"}, "notes_on_the_results": {"notes": ["Among the atoms of In, Vzz lies along 4 different directions.", "By Löwdin's projections, In's p orbital along the axis of Vzz holds 0.75 electrons, and the two across it 0.63 each on average. These counts move charge from anions to cations, so they compare only between sites with like neighbours, and to about 0.03 electron. In our tests an imbalance of under 0.2 electron followed the gradient poorly.", "At Ba and Rh, a coarser mesh of k-points may change the gradient by up to a quarter, or by 0.04 × 10²¹ V/m² where it is small."]}, "run_times": {"this_property": ["r²SCAN single point with electric field gradients, 2 runs (11 atoms): 18 s (7×7×7 k-mesh) and 27 s (9×9×9 k-mesh) on 4 vCPUs (AMD EPYC).", "r²SCAN single point (11 atoms, 7×7×7 k-mesh): 27 s on 4 vCPUs (AMD EPYC).", "Together these used 4.8 vCPU-minutes."]}}